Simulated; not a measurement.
{"formula": "Y4MgSe5", "space_group": "I4/m", "property": "orbital make-up of the electronic states", "method": {"name": "r²SCAN, with Löwdin's projections of the states", "program": "our DFT code", "known_error": "In our tests on 61 crystals, our DFT code and VASP agreed within 0.05 eV on a centre and 1 point on a share nine times in ten, but another choice of orbitals often changes a share by 10 to 60% of itself, and typically moves a centre by 0.1 eV, or by 0.3 for an early metal's d and 0.7 for a metal's p."}, "notes": ["Our DFT code projects the states on free atoms' orbitals, made orthogonal by Löwdin's method, and our own script averages over energy, so counts and shares are approximate.", "A shell's centre is the mean energy of the middle 80% of its filled states, over all its element's atoms, and its marks are the means around their 10% and 90% points. Its count includes its share of the bonds, so a formally empty shell has one too.", "Energies are from the Fermi level, and states are counted down to −17 eV. A shell may have gaps between its marks, so its centre is a mean and needn't be a level. Weight in a distant band can pull a mark far out, and the centre too.", "Densities of states are of both spins, and are converged to about 5%, except beside narrow peaks and in dips. Those at the Fermi level are averaged over about 0.1 eV, so beside a steep edge they take in its tail.", "The rest of the states lies in shells that aren't named, such as most elements' outer s, or in no orbital, as between the atoms. Most metals' empty p shells aren't projected on, so their neighbours' counts and shares take in part of that weight.", "The d shell of Y is wide enough to take in part of the neighbours' states, so its weight in the filled states and at the Fermi level can be too high.", "These states are calculated without spin–orbit coupling, which would split Se 4p."], "structure": {"cell": {"a": 9.033, "c": 5.72}, "sites": [["Y", "8h", 0.1958, 0.4037, 0], ["Mg", "2a", 0, 0, 0], ["Se", "2b", 0, 0, 0.5], ["Se", "8h", 0.0965, 0.7158, 0]], "relaxed_in": "r²SCAN", "starting_structure": "a calculated one from the Alexandria database"}, "values": {"filled_shells": {"Y 4d": {"electrons_per_atom": 2.2, "centre_eV": null, "lower_mark_eV": null, "upper_mark_eV": -0.3}, "Se 4p": {"electrons_per_atom": 4.8, "centre_eV": -5.21, "lower_mark_eV": -6.6, "upper_mark_eV": -4.1}}, "states_at_the_fermi_level_per_eV_per_atom": 0.4, "mean_states_per_eV_per_atom_in_ranges_from_the_fermi_level": {"−1.5 to 0 eV": 0.25, "−0.3 to 0 eV": 0.36, "0 to 0.3 eV": 0.5, "0 to 1.5 eV": 0.62}, "shares_at_the_fermi_level_percent": {"Y 4d": 80, "Se 4p": 8, "the rest": 12}, "states_at_the_fermi_level_per_eV_per_atom_of_its_element": {"Y 4d": 0.8, "Se 4p": 0.064}}, "ground_state": {"method": "r²SCAN", "program": "our DFT code", "energy_above_hull_meV_per_atom": 83, "magnetic_order": "none"}, "notes_on_the_results": {"notes": ["Part of Y 4d lies far down, among the s bands, which pull its lower mark down to −11.2 eV, and can pull its centre too, which comes out at −3.81 eV, so neither is given as a value.", "Within 1.5 eV of the Fermi level the density of states, per eV and atom and averaged over about 0.1 eV, is highest (0.95) at the upper end of that range. Within 1.5 eV of the Fermi level it is lowest (0.10) at the lower end of that range."]}, "run_times": {"this_property": ["Our DFT code, r²SCAN single point with density of states (10 atoms, 8×8×8 k-mesh, 14×14×14 k-mesh for the density of states): 38 s on 16 vCPUs (AMD EPYC)."]}}